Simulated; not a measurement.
{"formula": "La4Ni3O10", "space_group": "Cmce", "property": "a calculation that gave no result", "of": "relaxed structure and ground state", "method": {"name": "LAK", "program": "VASP 6.6.1", "in_general": "The crystal is relaxed with density functional theory in VASP, a plane-wave PAW code, using LAK, a meta-GGA functional, with spin. DFT starts from a learned potential's guess (PET-MAD or PET-OMat) where that lies near the starting structure, and from the starting structure too where the guess goes far. A few collinear magnetic orders are tried wherever a moment survives, and the relaxation keeps the starting symmetry unless such an order lowers it. All this is at 0 K, for perfectly ordered crystals, without zero-point energy, spin–orbit coupling, a Hubbard U or long-range dispersion forces. VASP gives the energies, forces and stresses, and our own optimiser moves the atoms and the cell, with the stress corrected for the finite cutoff."}, "notes": ["Its times may leave out other runs that it had begun."], "structure": {"relaxed_in": null, "starting_structure": "a measured one from the Crystallography Open Database", "before_relaxation": {"space_group": "Cmce", "cell": {"a": 5.413, "b": 27.96, "c": 5.462}, "sites": [["La", "8f", 0, 0.0674, 0.4985], ["La", "8f", 0, 0.1997, 0.4908], ["Ni", "4a", 0, 0, 0], ["Ni", "8f", 0, 0.138, 0.9963], ["O", "8e", 0.25, 0.0057, 0.25], ["O", "8e", 0.25, 0.1338, 0.25], ["O", "8e", 0.25, 0.3549, 0.25], ["O", "8f", 0, 0.0689, 0.9553], ["O", "8f", 0, 0.2147, 0.0301]]}}, "notes_on_the_results": {"notes": ["It was stopped before it finished."]}, "run_times": {"this_calculation": ["The learned potential PET-OMat, first guess at the structure, which DFT may not use (34 atoms): 14 s on 4 vCPUs (AMD EPYC).", "VASP, LAK single point, 2 runs (34 atoms, 20 k-points, spin-polarised, light settings): 3.2 to 3.3 h each on 4 vCPUs (Intel Xeon).", "VASP, LAK single point, 14 runs (34 atoms, 30 k-points, spin-polarised, light settings): 78 min to 4.3 h each on 16 vCPUs, summing to 35 h.", "The learned potential PET-OMat, finite-difference Hessian to precondition DFT's relaxation, 7 runs (34 atoms): 10 to 26 s each on 4 vCPUs, summing to 2.2 min.", "VASP, LAK relaxation, 3 runs (34 atoms, 60 k-points, spin-polarised, 7 steps): 3.5 to 6.0 h each on 32 vCPUs (AMD EPYC), summing to 14 h.", "VASP, LAK relaxation (34 atoms, 20 k-points, spin-polarised, 9 steps): 5.0 h on 16 vCPUs (AMD EPYC).", "VASP, LAK single point, unfinished (34 atoms, 30 k-points, light settings): 6.0 h on 4 vCPUs (AMD EPYC).", "VASP, LAK single point, unfinished, 11 runs (spin-polarised): from 6.0 h (68 atoms, 24 k-points, light settings) to 6.0 h (34 atoms, 100 k-points) on 16 vCPUs, summing to 66 h.", "VASP, LAK single point, unfinished, 2 runs (68 atoms, 30 k-points, spin-polarised, light settings): 10 h each on 32 vCPUs (AMD EPYC).", "VASP, LAK relaxation, unfinished, 3 runs (34 atoms, 60 k-points, spin-polarised): 5.0 h each on 32 vCPUs (AMD EPYC), summing to 15 h.", "Together these used 3320 vCPU-hours."]}}